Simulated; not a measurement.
{"material": "amorphous SiO₂/largely crystalline HfO₂ with an oxide layer of Ho, at 3.6×10¹⁴ cations/cm²", "family": "thinner and thicker dipole layers between amorphous silica and largely crystalline hafnia", "design": {"dopant": "Ho", "codopant": null, "share": 50, "cations": 4}, "added_cations_1e14_per_cm2": {"Ho": 3.63}, "method": "Learned potentials made this structure. NEP89 quenched the two films, and PET-MAD relaxed them, and then, with every mass set to 25 u, melted the middle of the stack at 5000 K, held it at 3200 K for 4.5 ps, cooled it to 1400 K in 9 ps and then to 100 K, and relaxed it. r²SCAN in our DFT code at 500 eV (PAW, Γ point, dipole correction) then relaxed it for up to 12 steps, towards 0.12 eV/Å. Atoms tagged 0 stayed where the potentials put them, and those tagged 2 moved as one body. The undoped stacks' and crystalline oxides' values were calculated beforehand in our DFT code, with the same PAW files. A threshold shift is the vacuum step of a blank, which is the same stack with a layer of HfO₂, less this stack's. The learned potential is poor for open 4f shells, so it melted Y in place of Ho, and only the DFT relaxation tells the two apart. There Ho is trivalent, with its 4f electrons held in the core, so their levels are left out of the gap. The blank's layer has as many cations as this one. What HSE06 adds to the blank is taken from a blank with eight. No cell was tested for whether bonds still join the silica to the hafnia.", "check_against_measurements": "At this dose the method failed its check. With La, Al and Y, mean shifts from the blank were 0.165 V off, where predicting no shift gives 0.166, though the three came out in the measured order. From the stack with no layer, which wasn't the check's zero, they were 0.05 V off. The measured values were interpolated or scaled from other doses, and the other elements and quantities are unchecked at this one. No measured shift was compared for Ho.", "limits": "There is no silicon channel, gate metal or fixed charge, and the layer was put at the interface by hand. The potentials have no explicit long-range electrostatics. PET-MAD's energies favour large dipoles more than r²SCAN's do, so it probably exaggerates differences between layers. The slab's free faces can set its gap. The melt's height is fixed by an assumed volume for each oxide, which the added thickness mostly repeats.", "note": "This is one small glass. Its step scatters from glass to glass by 0.6 to 1.2 V, depending on the layer, so only the mean of many is a prediction. A state's shares are as our DFT code divides it among the atoms, and another division would give other shares.", "caution": "Some of these results are doubtful; see the notes after them.", "zero_of_the_shifts": "The blank only adds HfO₂ to HfO₂, which should shift nothing, yet its vacuum step lies 0.21 ± 0.05 V from that of the stack with no layer, for an unknown cause. So the zero of these shifts is unsure by about that much, and those from the blank were mostly more negative than the measured ones. This layer's mean shift is negative from the blank and positive from the stack with no layer, so the calculation doesn't show which way it moves a threshold.", "threshold_shift_of_all_cells_V": {"mean": -0.063, "standard_error": 0.062, "cells": 128, "mean_from_the_stack_with_no_layer": 0.15}, "r2SCAN": {"vacuum_step_hafnia_less_silica_eV": -1.308, "slab_gap_eV": 4.227, "highest_filled_state_shares": {"O": 0.94, "Si": 0.01, "Hf": 0.03, "Ho": 0.02}, "lowest_empty_state_shares": {"O": 0.39, "Si": 0.0, "Hf": 0.6, "Ho": 0.0}, "threshold_shift_V": -0.083, "largest_force_left_eV_per_angstrom": 0.208, "dopants": {"Ho": {"effective_coordination_number": 4.52, "oxygen_bond_angstrom": 2.214, "share_of_its_oxygens_on_Si": 0.63, "share_of_its_oxygens_on_Hf": 0.53}}, "Si_O_Si_bridges": 41, "oxygens_on_one_Si": 14, "O_O_bonds": 0}, "structure_from_the_learned_potentials": {"cell_angstrom": [10.5, 10.5, 28.0], "elements": "O O O O O O O O O O Si O O Si O Si O Si Si Si O O Si O Si Si O O O O O O O O O Si Si Si Si O O O O Si Si Si Si O O O O O O Si O Si Si Si O Si Si O O O Si O O O O O O O O O Hf O O Hf O O O O Hf Hf O Hf Hf O O O O O O O Hf Hf Hf O O O Hf O O O O Hf O O O O O Hf Hf O O O O Hf O O O Hf Hf O O Hf Hf O O O Hf O Hf O O Hf Hf O Hf O Hf O O O O O Ho Ho Ho O O O Ho O", "tags": "1111110101100110011011001100011111101000000011001010110101000101010000002122121222221111211211111221122111122212122222112121221122222111112122111111111111", "positions_angstrom": [[4.369, 3.15, 15.078], [5.16, 1.93, 12.885], [1.512, 8.749, 14.917], [1.406, 0.456, 9.87], [9.741, 5.721, 11.288], [0.404, 4.257, 16.86], [4.453, 9.65, 6.784], [2.311, 6.232, 15.797], [8.537, 1.467, 6.335], [8.175, 7.268, 10.463], [5.657, 2.53, 14.36], [7.376, 3.233, 5.022], [0.946, 4.693, 7.024], [3.762, 1.402, 12.25], [5.983, 0.024, 10.588], [6.876, 3.673, 8.945], [5.668, 2.308, 6.547], [5.295, 9.526, 11.658], [1.746, 2.016, 10.244], [7.638, 4.477, 6.063], [7.57, 4.679, 9.996], [6.954, 2.126, 9.438], [7.037, 1.801, 5.807], [3.736, 7.984, 8.842], [0.94, 1.864, 13.007], [10.44, 10.314, 9.528], [4.227, 7.091, 6.436], [0.634, 2.072, 6.615], [2.06, 8.692, 6.917], [9.914, 8.289, 12.431], [2.569, 1.825, 13.29], [4.002, 5.879, 10.462], [9.532, 10.244, 10.842], [0.764, 2.452, 11.486], [10.278, 6.744, 15.379], [10.15, 5.696, 7.047], [1.064, 10.068, 15.778], [1.544, 3.213, 7.353], [5.978, 0.838, 9.194], [6.539, 0.26, 5.43], [0.088, 8.867, 8.749], [5.784, 6.479, 8.412], [7.687, 3.846, 7.561], [4.573, 2.698, 7.673], [8.982, 7.063, 11.925], [4.75, 6.992, 9.614], [0.469, 8.68, 7.167], [9.09, 5.178, 5.922], [7.928, 6.659, 13.072], [5.279, 3.87, 8.587], [0.406, 2.817, 14.201], [10.352, 9.984, 6.392], [2.854, 3.327, 17.255], [9.667, 9.927, 12.432], [9.738, 0.863, 8.522], [1.266, 7.108, 14.808], [5.798, 6.813, 6.805], [8.757, 5.801, 9.953], [4.536, 1.378, 8.629], [9.944, 0.983, 6.921], [3.575, 8.362, 7.254], [5.843, 9.125, 13.099], [6.461, 5.6, 5.976], [3.263, 2.093, 10.853], [6.073, 9.755, 6.646], [3.848, 10.278, 11.981], [9.519, 5.755, 8.541], [6.605, 8.215, 6.494], [3.15, 3.108, 7.012], [6.627, 10.364, 8.062], [1.504, 2.949, 8.941], [10.481, 7.232, 6.65], [4.574, 1.297, 21.161], [4.6, 7.929, 17.221], [1.072, 8.018, 22.55], [1.069, 9.272, 20.967], [7.908, 5.069, 17.17], [6.321, 5.434, 21.45], [6.783, 3.711, 14.25], [1.074, 6.547, 21.163], [6.32, 4.059, 22.92], [8.068, 9.274, 20.968], [9.821, 5.436, 21.45], [4.574, 2.767, 22.552], [9.794, 4.797, 19.17], [1.19, 3.734, 18.775], [9.818, 6.041, 17.185], [7.386, 9.916, 16.996], [8.071, 6.55, 21.16], [8.249, 2.238, 17.573], [5.996, 2.779, 18.531], [1.075, 4.021, 20.97], [3.007, 7.943, 19.181], [6.386, 0.065, 19.281], [3.079, 6.632, 17.631], [1.156, 8.863, 18.971], [2.584, 1.224, 17.782], [2.823, 1.619, 22.978], [2.821, 4.06, 22.929], [6.759, 7.1, 15.639], [7.86, 3.869, 18.774], [9.817, 1.62, 22.978], [2.823, 6.871, 22.978], [6.366, 5.214, 19.32], [8.404, 10.272, 13.312], [6.386, 6.635, 17.607], [0.639, 1.918, 18.176], [6.321, 9.311, 22.926], [8.072, 1.302, 21.152], [4.572, 6.549, 21.159], [10.001, 10.409, 15.818], [9.819, 0.184, 21.451], [4.356, 3.876, 18.833], [6.32, 6.868, 22.977], [9.821, 6.87, 22.976], [4.578, 9.273, 20.965], [4.569, 4.022, 20.969], [2.821, 0.185, 21.45], [2.747, 10.398, 19.376], [0.433, 0.311, 13.003], [1.071, 1.297, 21.167], [4.599, 9.259, 18.806], [4.573, 8.018, 22.55], [4.685, 5.379, 17.418], [2.822, 9.311, 22.919], [8.072, 2.768, 22.546], [6.437, 1.159, 17.342], [1.687, 9.723, 17.27], [8.072, 4.026, 20.964], [6.326, 1.617, 22.975], [8.071, 8.019, 22.551], [9.82, 4.062, 22.922], [6.324, 0.182, 21.45], [2.728, 5.235, 19.216], [2.902, 2.549, 19.433], [6.628, 5.712, 14.195], [7.995, 9.182, 18.805], [9.855, 9.881, 19.237], [1.072, 2.77, 22.554], [1.706, 6.58, 13.361], [2.822, 5.432, 21.455], [9.816, 9.312, 22.923], [6.267, 8.019, 19.086], [4.858, 5.93, 13.57], [8.494, 7.44, 17.956], [1.795, 1.082, 15.788], [2.384, 3.81, 15.194], [10.021, 2.066, 16.222], [3.554, 6.871, 12.304], [0.864, 7.081, 18.041], [5.1, 8.057, 10.907], [4.49, 0.428, 17.479], [7.165, 9.442, 14.752], [6.31, 1.272, 15.266]]}, "structure_after_r2SCAN": {"cell_angstrom": [10.5, 10.5, 28.0], "elements": "O O O O O O O O O O Si O O Si O Si O Si Si Si O O Si O Si Si O O O O O O O O O Si Si Si Si O O O O Si Si Si Si O O O O O O Si O Si Si Si O Si Si O O O Si O O O O O O O O O Hf O O Hf O O O O Hf Hf O Hf Hf O O O O O O O Hf Hf Hf O O O Hf O O O O Hf O O O O O Hf Hf O O O O Hf O O O Hf Hf O O Hf Hf O O O Hf O Hf O O Hf Hf O Hf O Hf O O O O O Ho Ho Ho O O O Ho O", "tags": "1111110101100110011011001100011111101000000011001010110101000101010000002122121222221111211211111221122111122212122222112121221122222111112122111111111111", "positions_angstrom": [[4.484, 3.202, 14.755], [5.226, 1.745, 12.749], [1.572, 8.117, 14.647], [1.428, 0.421, 9.806], [9.71, 5.569, 11.293], [0.544, 3.652, 16.729], [4.453, 9.65, 6.784], [2.364, 5.656, 15.635], [8.537, 1.467, 6.335], [8.248, 7.233, 10.479], [5.734, 2.37, 14.202], [7.376, 3.233, 5.022], [0.946, 4.693, 7.024], [3.796, 1.275, 12.184], [5.958, -0.043, 10.553], [6.876, 3.673, 8.945], [5.668, 2.308, 6.547], [5.32, 9.433, 11.646], [1.759, 1.97, 10.211], [7.638, 4.477, 6.063], [7.542, 4.679, 10.007], [6.954, 2.125, 9.446], [7.037, 1.801, 5.807], [3.736, 7.984, 8.842], [0.985, 1.645, 12.949], [10.447, 10.304, 9.506], [4.227, 7.091, 6.436], [0.634, 2.072, 6.615], [2.06, 8.692, 6.917], [10.194, 8.135, 12.242], [2.617, 1.709, 13.254], [3.94, 5.82, 10.352], [9.544, 10.197, 10.818], [0.776, 2.328, 11.478], [10.331, 6.11, 15.206], [10.15, 5.696, 7.047], [1.131, 9.405, 15.564], [1.544, 3.213, 7.353], [5.978, 0.838, 9.194], [6.539, 0.26, 5.43], [0.088, 8.867, 8.749], [5.784, 6.479, 8.412], [7.687, 3.846, 7.561], [4.573, 2.698, 7.673], [9.113, 6.992, 11.887], [4.73, 6.967, 9.59], [0.469, 8.68, 7.167], [9.09, 5.178, 5.922], [8.103, 6.793, 13.145], [5.279, 3.87, 8.587], [0.398, 2.446, 14.205], [10.352, 9.984, 6.392], [3.0, 2.58, 17.016], [9.792, 9.737, 12.352], [9.738, 0.863, 8.522], [1.31, 6.475, 14.623], [5.798, 6.813, 6.805], [8.758, 5.755, 9.946], [4.536, 1.378, 8.629], [9.944, 0.983, 6.921], [3.575, 8.362, 7.254], [5.907, 9.021, 13.069], [6.461, 5.6, 5.976], [3.27, 2.017, 10.826], [6.073, 9.755, 6.646], [3.85, 10.153, 11.947], [9.519, 5.755, 8.541], [6.605, 8.215, 6.494], [3.15, 3.108, 7.012], [6.627, 10.364, 8.062], [1.504, 2.949, 8.941], [10.481, 7.232, 6.65], [4.601, 0.565, 20.96], [4.619, 7.252, 17.054], [1.098, 7.286, 22.35], [1.096, 8.54, 20.767], [7.974, 4.397, 17.007], [6.347, 4.702, 21.25], [6.997, 3.387, 13.962], [1.101, 5.815, 20.962], [6.347, 3.327, 22.72], [8.095, 8.542, 20.767], [9.848, 4.704, 21.25], [4.6, 2.035, 22.352], [9.831, 4.105, 18.991], [1.238, 3.026, 18.611], [9.866, 5.377, 17.029], [7.404, 9.288, 16.711], [8.098, 5.818, 20.96], [8.329, 1.559, 17.391], [6.049, 2.089, 18.352], [1.101, 3.289, 20.77], [3.028, 7.276, 19.023], [6.419, -0.638, 19.08], [3.098, 5.978, 17.503], [1.181, 8.224, 18.763], [2.657, 0.54, 17.55], [2.85, 0.887, 22.778], [2.848, 3.328, 22.728], [6.802, 6.458, 15.491], [7.906, 3.17, 18.578], [9.843, 0.888, 22.777], [2.85, 6.139, 22.778], [6.406, 4.512, 19.129], [8.54, 9.922, 13.284], [6.41, 5.937, 17.441], [0.699, 1.231, 17.945], [6.348, 8.579, 22.725], [8.099, 0.57, 20.952], [4.598, 5.817, 20.958], [10.064, 9.713, 15.641], [9.846, -0.548, 21.251], [4.404, 3.175, 18.635], [6.347, 6.136, 22.777], [9.848, 6.138, 22.776], [4.604, 8.541, 20.765], [4.595, 3.29, 20.769], [2.848, -0.547, 21.25], [2.769, 9.72, 19.163], [0.582, 0.074, 12.895], [1.097, 0.565, 20.967], [4.638, 8.584, 18.605], [4.6, 7.286, 22.35], [4.696, 4.725, 17.29], [2.848, 8.579, 22.719], [8.098, 2.036, 22.346], [6.467, 0.542, 17.087], [1.77, 9.02, 17.035], [8.098, 3.294, 20.764], [6.353, 0.885, 22.775], [8.097, 7.287, 22.351], [9.847, 3.33, 22.721], [6.35, -0.55, 21.249], [2.746, 4.522, 19.028], [2.936, 1.853, 19.224], [6.828, 5.352, 13.886], [8.017, 8.536, 18.568], [9.878, 9.221, 19.039], [1.098, 2.038, 22.354], [1.775, 5.909, 13.198], [2.849, 4.7, 21.255], [9.843, 8.58, 22.722], [6.319, 7.339, 18.879], [5.137, 5.699, 13.184], [8.537, 6.798, 17.738], [1.832, 0.409, 15.559], [2.418, 3.372, 15.086], [10.098, 1.378, 16.066], [3.571, 6.61, 12.255], [0.886, 6.432, 17.882], [5.108, 7.957, 10.904], [4.543, -0.258, 17.275], [7.437, 8.648, 14.518], [6.222, 1.164, 15.217]]}, "notes_on_the_results": {"known_limit": "Where our DFT code holds a lanthanide's 4f shell in the core, it uses pslibrary's PAW files with an added f projector. That projector was set by agreement with VASP, so a repeat in VASP isn't wholly independent. "}, "run_times": ["melt and quench of 2 cells with the learned potential PET-MAD, 64 runs (154 atoms): 1,901 to 5,498 s each on 4 vCPUs (AMD EPYC, Intel Xeon).", "r²SCAN relaxation in our DFT code, 128 runs (154 atoms): 103 to 530 s each on 16 vCPUs (AMD EPYC, Intel Xeon).", "HSE06 single point in our DFT code, 4 runs (154 atoms): 610 to 1,066 s each on 16 vCPUs (AMD EPYC, Intel Xeon)."]}